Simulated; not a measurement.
{"formula": "Sc3GaO6", "space_group": "Cmc2_1", "property": "phonon spectrum", "method": {"name": "harmonic phonons by finite displacements in r²SCAN", "program": "The DFT code for the forces and phonopy 4.13 for the interpolation, with our own scripts for the force constants and sums", "known_error": "In our tests of r²SCAN on insulators without moments, the highest optical frequency at Γ, without any longitudinal shift, was typically 1.3% from the measured one (91 crystals) and the entropy at 298 K 1.2% (62), with nine in ten within about 6 and 4%, but one soft polar mode was 30% too low."}, "notes": ["The force constants are from frozen waves at 6 distinct wavevectors, on a superlattice that is at least 10 Å across.", "The LO–TO splitting is from Born charges and ε∞ found by perturbation theory with r²SCAN.", "The optical frequencies at Γ are without the shift of the longitudinal modes.", "The sums over the modes are given whether or not the crystal survives to each temperature, and leave out anharmonicity and thermal expansion.", "An instability between the calculated wavevectors could be missed, as could a weak one to a uniform strain.", "The Debye temperature is that of a Debye spectrum with the same mean frequency, and can lie far from the usual one, which rests on the sound waves.", "The dispersion's lines are in the reciprocal axes of the conventional cell, and run from Γ up to the wave that doubles the primitive cell. A point with * is interpolated, which is least sure for the lowest branches, and can make a real mode imaginary. At ζ = 0 the longitudinal modes have their shift for that direction.", "Wavevectors q are in the reciprocal axes of the conventional cell. After ≡ comes the shortest equivalent one.", "The remaining notes are on the crystal's structure and ground state.", "The gap in r²SCAN is typically 20 to 30% too narrow, by our tests."], "caution": "The crystal's structure or ground state is in some doubt; see the notes after the results.", "structure": {"cell": {"a": 8.285, "b": 10.42, "c": 5.117}, "sites": [["Sc", "4a", 0, 0.0995, 0], ["Sc", "8b", 0.1929, 0.3967, 0.0573], ["Ga", "4a", 0, 0.3038, 0.5798], ["O", "4a", 0, 0.2844, 0.227], ["O", "4a", 0, 0.4625, 0.7453], ["O", "8b", 0.1617, 0.0236, 0.2779], ["O", "8b", 0.1639, 0.2288, 0.7737]], "relaxed_in": "r²SCAN", "starting_structure": "a calculated one from the Alexandria database"}, "values": {"has_imaginary_modes": false, "highest_frequency_cm-1": 753, "optical_frequencies_at_gamma_cm-1": [108, 141, 157, 173, 178, 180, 184, 187, 207, 218, 220, 221, 222, 231, 253, 257, 259, 265, 293, 306, 308, 315, 330, 337, 347, 350, 371, 372, 385, 385, 394, 399, 401, 409, 412, 418, 430, 431, 434, 454, 461, 463, 473, 494, 516, 555, 593, 600, 607, 629, 634, 639, 648, 656, 677, 687, 718], "highest_longitudinal_frequency_at_gamma_cm-1": 753, "frequencies_at_zone_boundary_cm-1": {"q = (1, 0, 0) ≡ (0, 1, 0)": [54, 106, 115, 132, 136, 141, 142, 144, 165, 182, 196, 204, 215, 218, 227, 237, 254, 258, 265, 276, 279, 301, 307, 319, 323, 323, 330, 341, 346, 349, 364, 364, 371, 378, 381, 404, 412, 428, 429, 440, 446, 454, 461, 464, 465, 478, 524, 545, 562, 597, 633, 637, 642, 646, 651, 656, 664, 667, 702, 738], "q = (1/2, 1/2, 0)": [96, 98, 106, 112, 134, 146, 172, 176, 188, 191, 200, 205, 208, 217, 228, 233, 247, 250, 252, 276, 283, 293, 293, 319, 320, 326, 331, 339, 344, 366, 368, 375, 381, 396, 398, 402, 409, 410, 426, 432, 442, 444, 458, 475, 478, 494, 527, 546, 560, 594, 614, 616, 631, 645, 658, 659, 666, 678, 715, 724], "q = (1, 0, 1/2)": [98, 98, 149, 149, 154, 154, 176, 176, 190, 190, 194, 194, 216, 216, 216, 216, 271, 271, 281, 281, 290, 290, 302, 302, 326, 326, 337, 337, 361, 361, 366, 366, 384, 384, 409, 409, 416, 416, 435, 435, 436, 436, 476, 476, 483, 483, 542, 542, 561, 561, 602, 602, 630, 630, 649, 649, 685, 685, 708, 708], "q = (0, 0, 1/2)": [101, 101, 110, 110, 137, 137, 173, 173, 179, 179, 194, 194, 234, 234, 239, 239, 271, 271, 271, 271, 299, 299, 304, 304, 323, 323, 347, 347, 349, 349, 372, 372, 378, 378, 402, 402, 405, 405, 432, 432, 445, 445, 486, 486, 495, 495, 547, 547, 549, 549, 605, 605, 616, 616, 627, 627, 696, 696, 725, 725], "q = (1/2, 1/2, 1/2)": [120, 120, 134, 134, 171, 171, 181, 181, 185, 185, 201, 201, 221, 221, 239, 239, 253, 253, 276, 276, 288, 288, 310, 310, 328, 328, 341, 341, 356, 356, 370, 370, 385, 385, 399, 399, 412, 412, 423, 423, 438, 438, 475, 475, 496, 496, 543, 543, 561, 561, 601, 601, 616, 616, 655, 655, 690, 690, 707, 707]}, "dispersion_cm-1": {"(ζ, 0, 0)": {"ζ = 0": [0, 0, 0, 108, 141, 159, 173, 178, 180, 184, 187, 207, 218, 220, 222, 229, 231, 253, 257, 265, 270, 293, 306, 308, 330, 334, 337, 347, 366, 372, 381, 385, 385, 394, 401, 409, 412, 418, 430, 431, 433, 444, 461, 463, 473, 494, 516, 555, 578, 593, 600, 607, 629, 634, 648, 656, 677, 687, 718, 727], "ζ = 1/2*": [60, 72, 123, 125, 141, 154, 157, 178, 183, 195, 197, 201, 204, 229, 234, 239, 242, 253, 257, 266, 283, 291, 295, 308, 314, 326, 338, 340, 347, 365, 368, 374, 379, 394, 395, 400, 409, 416, 423, 438, 444, 456, 460, 463, 475, 495, 519, 559, 560, 597, 607, 612, 638, 642, 656, 660, 670, 676, 711, 732], "ζ = 1": [54, 106, 115, 132, 136, 141, 142, 144, 165, 182, 196, 204, 215, 218, 227, 237, 254, 258, 265, 276, 279, 301, 307, 319, 323, 323, 330, 341, 346, 349, 364, 364, 371, 378, 381, 404, 412, 428, 429, 440, 446, 454, 461, 464, 465, 478, 524, 545, 562, 597, 633, 637, 642, 646, 651, 656, 664, 667, 702, 738]}, "(0, ζ, 0)": {"ζ = 0": [0, 0, 0, 108, 141, 157, 173, 178, 180, 184, 187, 210, 218, 220, 221, 229, 231, 253, 259, 259, 265, 293, 306, 315, 316, 330, 347, 350, 371, 372, 379, 385, 394, 399, 401, 405, 412, 418, 425, 431, 434, 454, 460, 463, 473, 489, 516, 551, 562, 593, 600, 629, 633, 639, 648, 656, 675, 687, 701, 724], "ζ = 1/2*": [43, 63, 108, 123, 136, 143, 151, 169, 176, 179, 196, 200, 213, 219, 231, 235, 246, 253, 254, 258, 287, 294, 304, 312, 324, 331, 332, 348, 359, 368, 370, 378, 382, 385, 391, 404, 411, 422, 423, 435, 439, 448, 456, 466, 480, 483, 533, 533, 561, 597, 616, 634, 640, 642, 649, 654, 667, 682, 701, 731], "ζ = 1": [54, 106, 115, 132, 136, 141, 142, 144, 165, 182, 196, 204, 215, 218, 227, 237, 254, 258, 265, 276, 279, 301, 307, 319, 323, 323, 330, 341, 346, 349, 364, 364, 371, 378, 381, 404, 412, 428, 429, 440, 446, 454, 461, 464, 465, 478, 524, 545, 562, 597, 633, 637, 642, 646, 651, 656, 664, 667, 702, 738]}, "(0, 0, ζ)": {"ζ = 0": [0, 0, 0, 108, 144, 157, 173, 180, 184, 185, 187, 207, 220, 221, 222, 225, 231, 253, 257, 259, 265, 293, 308, 311, 315, 336, 337, 347, 350, 371, 375, 385, 385, 399, 401, 409, 412, 418, 429, 430, 434, 454, 455, 461, 473, 494, 516, 555, 582, 600, 605, 607, 630, 634, 639, 648, 677, 677, 718, 753], "ζ = 1/4*": [57, 60, 110, 137, 148, 149, 156, 176, 179, 181, 189, 196, 220, 227, 229, 240, 246, 258, 260, 262, 273, 295, 311, 319, 321, 329, 341, 345, 346, 371, 374, 376, 383, 392, 400, 403, 404, 420, 424, 432, 434, 464, 465, 474, 481, 484, 522, 550, 571, 587, 603, 607, 624, 625, 633, 637, 683, 692, 715, 745], "ζ = 1/2": [101, 101, 110, 110, 137, 137, 173, 173, 179, 179, 194, 194, 234, 234, 239, 239, 271, 271, 271, 271, 299, 299, 304, 304, 323, 323, 347, 347, 349, 349, 372, 372, 378, 378, 402, 402, 405, 405, 432, 432, 445, 445, 486, 486, 495, 495, 547, 547, 549, 549, 605, 605, 616, 616, 627, 627, 696, 696, 725, 725]}}, "density_of_states": {"bin_width_cm-1": 40, "percent_of_modes": [0, 1, 4, 5, 9, 8, 7, 7, 7, 10, 9, 6, 3, 4, 3, 6, 5, 4, 1]}, "mean_frequency_cm-1": 377, "mean_frequency_by_element_cm-1": {"Sc": 277, "Ga": 253, "O": 448}, "debye_temperature_of_the_mean_frequency_K": 723, "widest_gap_cm-1": 18, "branch_groups": [{"branches": 46, "range_cm-1": [0, 498], "kinetic_energy_percent": {"O": 51, "Sc": 37, "Ga": 11}}, {"branches": 14, "range_cm-1": [516, 753], "kinetic_energy_percent": {"O": 89}}], "zero_point_energy_meV_per_atom": 70.1, "vibrational_free_energy_meV_per_atom": {"50 K": 70, "100 K": 69, "200 K": 62, "298 K": 49, "600 K": -28, "1000 K": -186}, "vibrational_entropy_J_per_K_mol_atoms": {"50 K": 0.6, "100 K": 3.0, "200 K": 10.0, "298 K": 16.7, "600 K": 31.5, "1000 K": 43.6}, "isochoric_heat_capacity_J_per_K_mol_atoms": {"50 K": 1.6, "100 K": 6.2, "200 K": 14.4, "298 K": 18.7, "600 K": 23.0, "1000 K": 24.2}, "isochoric_specific_heat_at_298_K_J_per_g_K": 0.623, "mean_on_site_force_constant_N_per_m": {"Sc": 240, "Ga": 382, "O": 213}, "rms_displacement_along_one_axis_at_298_K_Å": {"Sc": 0.066, "Ga": 0.067, "O": 0.074}, "rms_displacement_along_one_axis_at_0_K_Å": {"Sc": 0.041, "Ga": 0.037, "O": 0.054}, "rms_displacement_by_axis_at_298_K_Å": {"Sc": {"a": 0.064, "b": 0.07, "c": 0.063}, "Ga": {"a": 0.077, "b": 0.067, "c": 0.055}, "O": {"a": 0.078, "b": 0.075, "c": 0.07}}}, "ground_state": {"method": "r²SCAN", "program": "dft", "energy_above_hull_meV_per_atom": 61, "magnetic_order": "none"}, "notes_on_the_results": {"notes": ["The zone's boundary is listed only where a wave doubles the cell. The softest mode there has 37% of its kinetic energy on O, 33% on Ga and 30% on Sc, and moves the atoms mostly along a. O moves furthest.", "The remaining notes are on the crystal's structure and ground state.", "Another structure of this formula, one from Alexandria in space group R-3, lies 50 meV per atom below the crystal."]}, "run_times": {"this_property": ["r²SCAN single point, 35 runs (20 atoms, 64 k-points): 17 to 34 s each on 4 vCPUs (AMD EPYC), summing to 14 min.", "r²SCAN single point, 111 runs (40 atoms, 32 k-points): 12 to 33 s each on 16 vCPUs (AMD EPYC), summing to 34 min.", "r²SCAN DFPT permittivity and Born charges with their ground state (20 atoms, 48 k-points, further k-points of its own for the field's response): 12 s on 16 vCPUs (AMD EPYC).", "phonopy, phonon spectrum and thermal properties from given force constants (20 atoms): 4 s on 4 vCPUs (AMD EPYC).", "phonopy, phonon density of states from given force constants (20 atoms): 3 s on 4 vCPUs (AMD EPYC).", "phonopy, phonon dispersion from given force constants (20 atoms): 2 s on 4 vCPUs (AMD EPYC).", "Together these used 10 vCPU-hours."]}}